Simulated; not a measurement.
{"formula": "PmBr2Cl", "space_group": "Cmcm", "property": "refractive index and optical absorption", "method": {"name": "r²SCAN+rVV10 by independent particles, moved to HSE06's gap, without excitons, local fields, phonons or spin–orbit coupling", "program": "our DFT code", "known_error": "We have no test with 4f electrons held in the core, and in our tests on 54 other crystals with direct gaps over 1.2 eV, it missed the refractive index measured below the gap by 3% on average."}, "notes": ["Local fields would lower the index and the absorption most for light polarised perpendicular to its layers. In our tests on four layered semiconductors, that index less the one within the layers was 0.2 to 0.6 too high, so a large birefringence may be half the real one, and a small one many times too small or of the wrong sign. The 4f electrons of Pm are held in the core, so every transition from or to them is missing, and the real crystal can absorb light below these onsets.", "The onsets rest on HSE06's gap, which is too narrow in such halides, and leave out excitons, which lower a real edge and so take back part of that error. In our tests on five, that gap lay from 1.5 eV under the measured edge of absorption to 0.3 above it.", "Coordinates of k are in the reciprocal axes of the conventional cell.", "The remaining notes are on the crystal's structure and ground state.", "Pm is calculated as trivalent, with its 4f electrons held in the core, so their moment and levels are left out. Its PAW file is pslibrary's, regenerated with an added f projector that was set by agreement with VASP.", "The gap in r²SCAN+rVV10 is usually too narrow, but the 4f levels that are left out, above all Pr's and Tb's, can really lie inside a wide gap, and make the real one narrower still."], "structure": {"cell": {"a": 4.009, "b": 12.466, "c": 9.059}, "sites": [["Pm", "4c", 0, 0.2412, 0.25], ["Br", "8f", 0, 0.141, 0.5641], ["Cl", "4c", 0, 0.5918, 0.25]], "relaxed_in": "r²SCAN+rVV10", "starting_structure": "a calculated one from the Alexandria database"}, "values": {"refractive_index_at_long_wavelengths": 2.01, "electronic_permittivity": 4.03, "refractive_index_at_589_nm": 2.06, "refractive_index_at_589_nm_by_polarisation": {"along a": 2.09, "along b": 1.98, "along c": 2.1}, "birefringence_at_long_wavelengths": 0.1, "birefringence_at_589_nm": 0.113, "abbe_number": 28, "onset_of_direct_absorption_at_1_per_μm_eV": 4.64, "onset_above_band_gap_eV": 0.51, "onset_of_direct_absorption_at_10_per_μm_eV": 5.07, "direct_absorption_at_589_nm_per_μm": 0, "efficiency_of_an_ideal_solar_cell_0.5_μm_thick_by_direct_absorption_percent": 0.0}, "ground_state": {"method": "r²SCAN+rVV10", "program": "our DFT code", "energy_above_hull_meV_per_atom": 10, "magnetic_order_without_4f_moments": "none"}, "notes_on_the_results": {"notes": ["Every transition is moved up by 0.72 eV, which makes the least direct gap 4.32 eV, as in HSE06. The band gap in HSE06 is 4.13 eV, and without phonons nothing is absorbed between the two.", "The transition across r²SCAN+rVV10's least direct gap, at the zone-boundary point k = (0, 1, 0), is forbidden or nearly so: its Kane energy 2|p|²/m is under 0.01 eV. The first transition at that point whose mean Kane energy is 1 eV or more lies 0.86 eV higher.", "Direct absorption that is under 1 per μm, but can still matter in a thick piece, begins at the least direct gap of 4.32 eV.", "Some polarisation reaches 1 per μm at 4.57 eV, and at 4.89 eV all of them do, a spread of 0.32 eV. By axis, it is first reached at 4.89 eV along a, 4.88 eV along b and 4.57 eV along c.", "Up to 11 eV, the mean ε₂, smoothed by 0.1 eV, has a peak of 8.0 at 7.1 eV."]}, "run_times": {"this_property": ["Our DFT code, HSE06 single point with band energies (8 atoms, 24 k-points, bands at 2 k-points): 22 s on 16 vCPUs (Intel Xeon).", "Our DFT code, r²SCAN+rVV10 single point with independent-particle optics (8 atoms, 80 k-points, 40-point k-mesh for the optics, 83 bands, k·p interpolation between the k-points): 47 s on 4 vCPUs (Intel Xeon).", "Our DFT code, r²SCAN+rVV10 single point with independent-particle optics (8 atoms, 80 k-points, 1 k-point for the optics, 31 empty bands): 20 s on 4 vCPUs (Intel Xeon).", "Together these used 10 vCPU-minutes."]}}